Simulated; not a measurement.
{"formula": "C8H12CdN6S4", "space_group": "P2_1/c", "property": "electric field gradients and quadrupole couplings", "method": {"name": "r²SCAN+rVV10", "program": "dft", "known_error": "In our tests on 74 crystals, 83 quadrupole couplings of various elements lay typically 10% from the measured ones, and within 25% four times in five, though small ones can be far off."}, "notes": ["The gradients are for atoms at rest. Vzz is the tensor's principal value of largest size. A coupling is the size of eQVzz/h, for the isotope's tabulated quadrupole moment Q (Stone, IAEA, INDC(NDS)-0833, 2021). A site's number counts its element's sites in the structure's order.", "Our tests had no ²H, and no ¹⁴N in a molecule. Where water or a CH₃, NH₃ or NH₄ group turns, a measured coupling is an average, and can be far smaller.", "The remaining notes are on the crystal's structure and ground state.", "The gap in r²SCAN+rVV10 is typically 20 to 30% too narrow, by our tests."], "caution": "Some of these results are doubtful; see the notes after them.", "structure": {"cell": {"a": 6.069, "b": 10.457, "c": 11.751, "beta": 99.11}, "sites": [["Cd", "2a", 0, 0, 0], ["C", "4e", 0.0638, 0.1445, 0.2654], ["C", "4e", 0.4045, 0.0157, 0.6042], ["C", "4e", 0.4547, 0.0988, 0.8866], ["C", "4e", 0.4761, 0.6241, 0.9454], ["N", "4e", 0.0534, 0.1013, 0.3567], ["N", "4e", 0.2773, 0.068, 0.9036], ["N", "4e", 0.3038, 0.5708, 0.0092], ["H", "4e", 0.1883, 0.5183, 0.9519], ["H", "4e", 0.2214, 0.6434, 0.0438], ["H", "4e", 0.2714, 0.0524, 0.6471], ["H", "4e", 0.3936, 0.6856, 0.8769], ["H", "4e", 0.409, 0.1809, 0.4941], ["H", "4e", 0.4823, 0.0414, 0.3346], ["S", "4e", 0.0827, 0.207, 0.14], ["S", "4e", 0.3038, 0.647, 0.643]], "relaxed_in": "r²SCAN+rVV10", "starting_structure": "a measured one from the Crystallography Open Database"}, "values": {"sites": {"Cd": {"Vzz_1e21_V_per_m2": -6.75, "asymmetry": 0.51}, "C1": {"Vzz_1e21_V_per_m2": -3.34, "asymmetry": 0.08}, "C2": {"Vzz_1e21_V_per_m2": 3.82, "asymmetry": 0.39}, "C3": {"Vzz_1e21_V_per_m2": -3.17, "asymmetry": 0.01}, "C4": {"Vzz_1e21_V_per_m2": 3.78, "asymmetry": 0.39}, "N1": {"Vzz_1e21_V_per_m2": -4.23, "asymmetry": 0.26, "Vzz_axis": "towards a neighbouring C", "isotope": "14N", "quadrupole_coupling_size_MHz": 2.09, "highest_NQR_line_MHz": 1.71}, "N2": {"Vzz_1e21_V_per_m2": -3.51, "asymmetry": 0.18, "Vzz_axis": "towards a neighbouring C", "isotope": "14N", "quadrupole_coupling_size_MHz": 1.73, "highest_NQR_line_MHz": 1.38}, "N3": {"Vzz_1e21_V_per_m2": -2.26, "asymmetry": 0.82, "Vzz_axis": "at 47° to the line to its nearest atom, an H", "isotope": "14N", "quadrupole_coupling_size_MHz": 1.12, "highest_NQR_line_MHz": 1.07}, "H1": {"Vzz_1e21_V_per_m2": 2.24, "asymmetry": 0.03, "isotope": "2H", "quadrupole_coupling_size_MHz": 0.155, "highest_NQR_line_MHz": 0.117}, "H2": {"Vzz_1e21_V_per_m2": 2.94, "asymmetry": 0.04, "isotope": "2H", "quadrupole_coupling_size_MHz": 0.203, "highest_NQR_line_MHz": 0.154}, "H3": {"Vzz_1e21_V_per_m2": 2.65, "asymmetry": 0.06, "isotope": "2H", "quadrupole_coupling_size_MHz": 0.183, "highest_NQR_line_MHz": 0.14}, "H4": {"Vzz_1e21_V_per_m2": 2.66, "asymmetry": 0.07, "isotope": "2H", "quadrupole_coupling_size_MHz": 0.184, "highest_NQR_line_MHz": 0.141}, "H5": {"Vzz_1e21_V_per_m2": 2.64, "asymmetry": 0.07, "isotope": "2H", "quadrupole_coupling_size_MHz": 0.182, "highest_NQR_line_MHz": 0.14}, "H6": {"Vzz_1e21_V_per_m2": 2.65, "asymmetry": 0.06, "isotope": "2H", "quadrupole_coupling_size_MHz": 0.183, "highest_NQR_line_MHz": 0.14}, "S1": {"Vzz_1e21_V_per_m2": 21.0, "asymmetry": 0.24, "isotope": "33S", "quadrupole_coupling_size_MHz": 35.3, "highest_NQR_line_MHz": 17.8}, "S2": {"Vzz_1e21_V_per_m2": 21.7, "asymmetry": 0.21, "isotope": "33S", "quadrupole_coupling_size_MHz": 36.4, "highest_NQR_line_MHz": 18.3}}}, "ground_state": {"method": "r²SCAN+rVV10", "program": "dft", "energy_above_hull_meV_per_atom": 185, "magnetic_order": "none"}, "notes_on_the_results": {"notes": ["By Löwdin's projections, N1's p orbital along the axis of Vzz holds 1.44 electrons, and the two across it 1.24 each on average; N2's p orbital along the axis of Vzz holds 1.47 electrons, and the two across it 1.24 each on average; N3's p orbital along the axis of Vzz holds 1.41 electrons, and the two across it 1.27 each on average. These counts move charge from anions to cations, so they compare only between sites with like neighbours, and to about 0.03 electron. In our tests such counts followed large changes of a gradient, but not always those of about 10%.", "Where the asymmetry is near 1, Vzz's sign and axis say little."]}, "run_times": {"this_property": ["r²SCAN+rVV10 single point with electric field gradients (62 atoms, 54 k-points): 20 s on 16 vCPUs (AMD EPYC).", "r²SCAN+rVV10 single point (62 atoms, 54 k-points): 36 s on 16 vCPUs (AMD EPYC).", "Together these used 15 vCPU-minutes."]}}